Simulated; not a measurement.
{"formula": "HfS2", "space_group": "R-3m", "property": "point defect", "of": {"defect": "Cl on S's site"}, "method": {"name": "r²SCAN+rVV10 supercell at one k-point, searched from several starting structures in PBEsol, corrected for its size, and set against HSE06's band edges", "program": "VASP 6.6.1, with our DFT code for the band edges and the permittivity, and pydefect 0.10.1 for the correction", "known_error": "Twenty donors' levels were 0.15 eV from measured ones on average, but the seven deeper than 0.1 eV were 0.4 off and the worst 1.4; formation energies were 0.5 eV off for Schottky and Frenkel pairs, nearly all in halides, and a like calculation of neutral oxygen vacancies was 0.8 eV off."}, "notes": ["Charges from +1 to −1 were calculated, in a supercell of 48 atoms whose images lie 10.3 Å apart. There, at one mean-value k-point, away from Γ, VASP relaxed eight defect structures with PBEsol, and then, with r²SCAN+rVV10, the best at each charge that the defect held. A relaxation stops, often at its first step in the second functional, once it is predicted to gain under 4 meV more in the first or 8 meV in the second, and that gain is counted. One that runs out of steps may have up to 50 meV left. The size correction (after Kumagai and Oba) uses a static permittivity of 5 to 36 by axis.", "Only the nearest neighbours are listed, so longer bonds may be left out.", "The remaining notes are on the crystal's structure and ground state.", "The gap in r²SCAN+rVV10 is typically 20 to 30% too narrow, by our tests."], "caution": "Some of these results are doubtful; see the notes after them.", "values": {"host_band_gap_eV": 1.78, "stable_charges": [1, 0], "transition_levels": [{"charges": "+1/0", "above_valence_band_eV": 1.76, "below_conduction_band_eV": 0.02, "kind": "shallow donor"}], "formation_energy_with_fermi_level_at_valence_band_top_eV": {"+1": -1.46, "0": 0.3}, "formation_energy_with_fermi_level_in_mid_gap_eV": -0.57, "growth_for_these_energies": {"favours_the_defect": "most", "chemical_potentials_from_elements_at_0_K_eV": {"Cl": -2.27, "S": -1.81}, "in_equilibrium_with": ["solid HfCl₄ from the Materials Project", "solid Hf₅S₈ (structure by analogy)"]}}, "structure": {"cell": {"a": 3.633, "c": 18.021}, "sites": [["Hf", "3a", 0, 0, 0], ["S", "6c", 0, 0, 0.2536]], "relaxed_in": "r²SCAN+rVV10", "starting_structure": "a calculated one from the Alexandria database"}, "ground_state": {"method": "r²SCAN+rVV10", "program": "our DFT code", "energy_above_hull_meV_per_atom": 7, "magnetic_order": "none"}, "notes_on_the_results": {"notes": ["Aligned by the mean electrostatic potential, HSE06's valence-band top lies 0.31 eV below r²SCAN+rVV10's, and its conduction-band bottom 0.18 eV above r²SCAN+rVV10's, whose gap is 1.28 eV with the supercell's settings. These values leave out spin–orbit coupling, which hardly changes the ground state's gap. Unless it is said below, a deep level stays put while those edges move, so its depth changes by that edge's shift.", "The level (+1/0) is shallow: no deeper state of its electron was found by a search that began in PBEsol, and a hydrogen-like model with a calculated band mass of 0.48 free-electron masses binds it by roughly 0.019 eV.", "At a charge of +1, it has 3 Hf at 2.68 Å, where S had 3 Hf at 2.54 Å.", "At a charge of −1 the extra electrons spread widely from each of the search's usual starting structures that settled in PBEsol, whose conduction band lies too low. So four distorted starting structures were relaxed again at a k-point where that band lies 0.28 eV higher. None gave a settled structure with those electrons localised in the gap. A DX centre isn't ruled out.", "Cl₂ is taken as no richer than at 1000 K and 1 bar, and all else is at 0 K. With the Fermi level less than 1.46 eV above the valence-band top its energy is below zero, so it would form until it had pushed the Fermi level back.", "The remaining notes are on the crystal's structure and ground state.", "The crystal lies 7 meV per atom above another structure of this formula, in space group P-3m1."]}, "run_times": {"this_property": ["Our DFT code, r²SCAN single point, 2 runs (3 atoms): 3 s (196 k-points) and 4 s (500 k-points) on 4 vCPUs (AMD EPYC).", "Our DFT code, r²SCAN single point with band energies, 3 runs (3 atoms): from 5 s (196 k-points, bands at 16 k-points) to 6 s (196 k-points, bands at 99 k-points) on 4 vCPUs (AMD EPYC), summing to 16 s.", "Our DFT code, HSE06 single point with band energies (3 atoms, 256 k-points, bands at 3 k-points): 31 s on 16 vCPUs (AMD EPYC).", "Our DFT code, r²SCAN DFPT Γ-point phonons, permittivity and Born charges with their ground state (3 atoms, 242 k-points, further k-points of its own for the field's response): 21 s on 4 vCPUs (AMD EPYC).", "pydefect, finite-size charge corrections, 7 runs: 2 s each on 4 vCPUs, summing to 14 s.", "Its runs, timed or not, include those on the perfect crystal, and any on an element, but not those behind its hull of competing phases."]}}